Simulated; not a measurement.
{"formula": "Ca10Ge16B6O51", "space_group": "Pba2", "property": "the band gap in the modified Becke–Johnson potential, a semilocal stand-in for a hybrid", "method": {"name": "the mBJ potential, starting from the crystal as relaxed in r²SCAN", "program": "VASP 6.6.1", "run_in": "mBJ", "in_general": "Tran and Blaha's potential (2009) is made for gaps. It is self-consistent on the ground state's structure and magnetic order, without spin–orbit coupling. In our tests against measured gaps, it erred by 0.2 eV without bias for 29 common s–p semiconductors, where r²SCAN was 0.55 too low. mBJ averaged 0.7 too low for wide-gap insulators, 0.4 for empty d shells and 1.3 for copper(I). Open d shells can be far off. VASP gives the potential and its levels, and our own scripts find the band edges.", "caveats": ["The authors of mBJ fitted its two parameters to the measured band gaps of 23 solids, and this crystal may have been among them."]}, "values": {"band_gap_in_mBJ_in_eV": 5.15, "excess_of_the_least_direct_gap_over_the_band_gap_in_mBJ_in_eV": 0.08}, "structure": {"cell": {"a": 15.12, "b": 26.385, "c": 4.721}, "sites": [["Ca", "4c", 0.0071, 0.0991, 0], ["Ca", "4c", 0.1159, 0.7957, 0.0122], ["Ca", "4c", 0.1384, 0.6462, 0.9993], ["Ca", "4c", 0.1466, 0.2234, 0.0136], ["Ca", "4c", 0.2451, 0.9244, 0.0307], ["Ge", "4c", 0.0091, 0.7155, 0.5129], ["Ge", "4c", 0.0412, 0.4224, 0.5204], ["Ge", "4c", 0.0808, 0.3461, 0.0206], ["Ge", "4c", 0.1073, 0.9941, 0.5119], ["Ge", "4c", 0.1468, 0.5252, 0.5167], ["Ge", "4c", 0.1887, 0.1296, 0.5192], ["Ge", "4c", 0.2154, 0.0493, 0.019], ["Ge", "4c", 0.215, 0.3231, 0.5248], ["B", "4c", 0.0197, 0.1781, 0.4808], ["B", "4c", 0.1236, 0.8811, 0.4903], ["B", "4c", 0.2006, 0.7228, 0.5509], ["O", "2a", 0, 0, 0.6757], ["O", "4c", 0.0022, 0.3822, 0.7898], ["O", "4c", 0.0058, 0.2283, 0.3249], ["O", "4c", 0.0173, 0.6681, 0.2546], ["O", "4c", 0.0251, 0.1812, 0.7741], ["O", "4c", 0.0499, 0.854, 0.3614], ["O", "4c", 0.0566, 0.5559, 0.3547], ["O", "4c", 0.0677, 0.2888, 0.7874], ["O", "4c", 0.103, 0.1583, 0.3313], ["O", "4c", 0.1065, 0.4699, 0.6842], ["O", "4c", 0.1114, 0.4008, 0.2497], ["O", "4c", 0.1109, 0.7183, 0.6966], ["O", "4c", 0.1117, 0.0411, 0.2482], ["O", "4c", 0.1162, 0.9348, 0.3444], ["O", "4c", 0.1289, 0.8821, 0.7835], ["O", "4c", 0.1449, 0.0914, 0.7883], ["O", "4c", 0.1471, 0.3015, 0.2518], ["O", "4c", 0.1767, 0.3638, 0.7899], ["O", "4c", 0.1845, 0.9938, 0.7897], ["O", "4c", 0.187, 0.5652, 0.7856], ["O", "4c", 0.2006, 0.7225, 0.2592], ["O", "4c", 0.2034, 0.8575, 0.3413], ["O", "4c", 0.2208, 0.5045, 0.2513], ["O", "4c", 0.239, 0.7698, 0.6969], ["O", "4c", 0.2455, 0.6034, 0.2514], ["O", "4c", 0.2477, 0.1783, 0.6942]], "relaxed_in": "r²SCAN", "starting_structure": "a measured one from the Crystallography Open Database"}, "notes_on_the_results": {"notes": ["Band gap in mBJ, by VASP, on the structure that r²SCAN gave: 5.15 eV, indirect, from the zone-boundary point k = (0, 0, 0.5) to Γ. The least direct gap is 5.24 eV, at Γ. Here k is in the reciprocal axes of the conventional cell.", "The potential's strength c, which follows from the cell's mean of |∇ρ|/ρ, is 1.44. Becke and Johnson's own potential has c = 1.", "Band gap in r²SCAN itself, by our DFT code in the ground state: 3.81 eV, indirect, from the zone-boundary point k = (0, 0, 0.5) to Γ."]}, "run_times": {"this_calculation": ["VASP, mBJ ground state and band-edge search (166 atoms, 8 k-points): 10 h on 60 vCPUs (AMD EPYC)."]}}